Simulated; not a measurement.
{"formula": "SrAuO2", "space_group": "C2/m", "property": "lattice thermal conductivity", "of": {"temperature_K": 300}, "method": {"name": "the phonons' Boltzmann equation with three-phonon, four-phonon and isotope scattering, and wave-like tunnelling between branches, on forces from r²SCAN", "program": "The DFT code, phono3py 4.13 and FourPhonon 1.3, with our own scripts for the force constants", "known_error": "In our test of r²SCAN near 300 K on 44 crystals that are bonded in three dimensions, it lay typically 13% above single crystals' measured values and 50% above polycrystals', and one in ten was off by a factor of 2."}, "notes": ["The crystal is taken as perfectly ordered, and any mixing of its elements on one kind of site, as in a solid solution, would usually lower the conductivity, and greatly if their masses differ widely.", "The conductivity is a mean over directions, for the perfect lattice as it is at 0 K, whether or not that survives to this temperature.", "The force constants were fitted to the forces in 178 randomly displaced supercells, with Born charges found by perturbation theory with r²SCAN.", "The strongest bonds set the cubic forces' share, which says little of a loosely held atom.", "The carriers' medians are weighted by the heat that each mode carries, and that of the free path needn't be the product of the other two. These medians follow whichever modes still carry the heat, so more scattering can raise them.", "Branches are counted from the lowest at each wavevector.", "The phonons' mesh has 1,350 wavevectors, and a listed mode's share of the heat is that of all its equivalent wavevectors together. The modes nearest Γ also stand for the longer waves that the mesh misses, so their shares, and those of the lowest frequencies, depend on the mesh.", "Tunnelling between branches is in the conductivity, and is left out of the shares of the heat and of the medians.", "An element's sites are numbered in the order in which the structure lists them.", "Wavevectors q are in the reciprocal axes of the conventional cell.", "The values leave out spin–orbit coupling.", "The remaining notes are on the crystal's structure and ground state.", "In our tests on compounds of Rh, Ir, Pd, Pt or Au with oxygen or a halogen, the gap in r²SCAN was typically 30 to 50% narrower than HSE06's, which may itself be too wide."], "values": {"conductivity_W_per_m_K": 6.2, "conductivity_by_axis_W_per_m_K": {"a": 8.8, "b": 4.7, "c": 5.0}, "isotopically_pure_conductivity_W_per_m_K": 6.2, "conductivity_in_100_nm_grains_W_per_m_K": 4.2, "conductivity_by_axis_within_one_100_nm_grain_W_per_m_K": {"a": 6.2, "b": 3.0, "c": 3.4}, "frequency_below_which_heat_is_carried_in_100_nm_grains_cm-1": {"50%": 68, "90%": 284}, "percent_of_heat_by_the_lowest_three_branches_in_100_nm_grains": 53, "lattice_thermal_diffusivity_mm2_per_s": 2.8, "isochoric_heat_capacity_MJ_per_m3_K": 2.22, "heat_carriers": {"median_free_path_nm": 28, "median_speed_km_per_s": 1.9, "median_lifetime_ps": 16, "percent_of_heat_capacity_that_carries_half_the_heat": 2.0}, "frequency_below_which_heat_is_carried_cm-1": {"50%": 50, "90%": 160}, "percent_of_heat_by_frequency_cm-1": {"0 to 50": 50, "50 to 100": 28, "100 to 150": 11, "150 to 200": 4, "200 to 250": 0, "250 to 300": 0, "300 to 350": 0, "350 to 400": 1, "over 400": 5}, "percent_of_heat_by_branch": {"1": 21, "2": 22, "3": 23, "4": 6, "5": 2, "6": 3, "7 to 24": 23}, "modes_that_carry_the_most_heat": [{"branch": 3, "at": "q = (1/9, 0, 0)", "equivalent_wavevectors": 2, "frequency_cm-1": 23, "speed_km_per_s": 4.4, "lifetime_ps": 110, "percent_of_heat": 2.5}, {"branch": 3, "at": "q = (0, 0, 1/15)", "equivalent_wavevectors": 2, "frequency_cm-1": 24, "speed_km_per_s": 3.6, "lifetime_ps": 100, "percent_of_heat": 2.0}, {"branch": 1, "at": "q = (1/9, 0, 0)", "equivalent_wavevectors": 2, "frequency_cm-1": 9, "speed_km_per_s": 1.9, "lifetime_ps": 410, "percent_of_heat": 1.9}, {"branch": 3, "at": "q = (1/9, 1/5, 0)", "equivalent_wavevectors": 4, "frequency_cm-1": 36, "speed_km_per_s": 4.0, "lifetime_ps": 38, "percent_of_heat": 1.6}, {"branch": 3, "at": "q = (0, 1/5, 1/15)", "equivalent_wavevectors": 4, "frequency_cm-1": 34, "speed_km_per_s": 3.7, "lifetime_ps": 35, "percent_of_heat": 1.3}, {"branch": 3, "at": "q = (0, 1/5, 0)", "equivalent_wavevectors": 2, "frequency_cm-1": 31, "speed_km_per_s": 4.3, "lifetime_ps": 39, "percent_of_heat": 1.3}, {"branch": 1, "at": "q = (0, 0, 1/15)", "equivalent_wavevectors": 2, "frequency_cm-1": 9, "speed_km_per_s": 1.7, "lifetime_ps": 270, "percent_of_heat": 1.1}, {"branch": 2, "at": "q = (0, 1/5, 0)", "equivalent_wavevectors": 2, "frequency_cm-1": 13, "speed_km_per_s": 1.9, "lifetime_ps": 170, "percent_of_heat": 1.1}], "heat_capacity_weighted_anharmonic_linewidth_percent_of_frequency": 2.3, "cubic_forces_at_classical_thermal_displacements_percent_of_harmonic": 19, "four_phonon_percent_of_heat_carrying_phonons_scattering": 8, "tunnelling_percent_of_conductivity": 3}, "structure": {"cell": {"a": 7.088, "b": 9.851, "c": 3.624, "beta": 89.94}, "sites": [["Sr", "4e", 0.25, 0.25, 0], ["Au", "2c", 0, 0, 0.5], ["Au", "2d", 0, 0.5, 0.5], ["O", "4h", 0, 0.2058, 0.5], ["O", "4i", 0.2508, 0, 0.7725]], "relaxed_in": "r²SCAN", "starting_structure": "a calculated one from the Materials Project"}, "ground_state": {"method": "r²SCAN", "program": "dft", "energy_above_hull_meV_per_atom": 49, "magnetic_order": "none"}, "notes_on_the_results": {"notes": ["The conductivity would be 9% higher without four-phonon scattering, and 1% lower in the relaxation-time approximation.", "Our own correction for the longest sound waves, which phono3py's mesh samples poorly, gives 9% of the conductivity.", "The grains' walls are taken to scatter every phonon. The conductivity in grains includes 0.17 W/(m K) of tunnelling, which was calculated again with the walls' scattering added to the modes' widths. The values by axis within one grain include tunnelling.", "By the fitted force constants, the lowest optical mode at Γ is 62 cm⁻¹, with 51% of its kinetic energy on Sr and 44% on Au (42% on Au2); and the lowest mode of the waves that double the cell, at q = (1/2, 1/2, 0), is 43 cm⁻¹, moving the atoms mostly along c, with 85% of its kinetic energy on Au (85% on Au2). A mode can be low because its atoms are heavy, so these shares needn't show which atom is held most loosely.", "A separate calculation of its harmonic spectrum, by frozen waves, found no imaginary mode at its own wavevectors."]}, "run_times": {"this_property": ["Drawing of randomly displaced supercells: 2 s on 4 vCPUs (AMD EPYC).", "r²SCAN single point, 104 runs: from 13 s (24 atoms, 15 k-points) to 33 s (40 atoms, 10 k-points) on 4 vCPUs (AMD EPYC), summing to 38 min.", "r²SCAN single point, 78 runs: from 8 s (32 atoms, 18 k-points) to 25 s (40 atoms, 32 k-points) on 16 vCPUs, summing to 16 min.", "r²SCAN DFPT permittivity and Born charges with their ground state (8 atoms, 120 k-points, 360-point k-mesh for the density and further k-points of its own for the field's response): 71 s on 4 vCPUs (Intel Xeon 6975P-C).", "phono3py and FourPhonon, phonon Boltzmann transport with three-phonon scattering and randomly sampled four-phonon processes, after a fit of force constants to given forces (8 atoms, 1,350 three-phonon q-points): 5.3 min on 16 vCPUs (AMD EPYC).", "Together these used 8.2 vCPU-hours."]}}